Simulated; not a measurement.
{"formula": "Eu2BN2Br", "space_group": "R-3m", "property": "effective masses", "method": {"name": "r²SCAN without spin–orbit coupling or phonons, as the bare bands' conductivity masses, averaged over each edge's carriers at 300 K", "program": "The DFT code and BoltzTraP2 26.3.1", "known_error": "We have no test on magnets or on bands as narrow as its holes', whose masses depend strongly on the functional, and whose real carriers often hop as small polarons."}, "notes": ["A carrier's mass is the harmonic mean over directions.", "The distance to the next band is the least at one k-point, among the states within 0.1 eV of the edge.", "A density-of-states mass is that of one band with both spins which would hold as many carriers.", "Spin–orbit coupling on its heavy atoms can change the masses markedly.", "The moments are held in their order, which a real crystal may have lost at 300 K. Another order, even of nearly the same energy, can halve or double a heavy mass.", "r²SCAN puts europium's filled 4f states too high, so the holes here may be theirs where a real crystal's aren't.", "Coordinates of k are in the reciprocal axes of the conventional cell.", "The remaining notes are on the crystal's structure and ground state.", "r²SCAN can make the volume of a compound of divalent Eu 5% too small.", "r²SCAN puts europium's filled 4f states too high, so the real gap may be much wider than r²SCAN's.", "r²SCAN can choose the wrong magnetic order, or give one to a crystal that really has none."], "caution": "Some of these results are doubtful; see the notes after them.", "values": {"electron_mass_mₑ": 0.54, "electron_masses_by_direction_mₑ": {"in the ab plane": 0.47, "along c": 0.76}, "electron_density_of_states_mass_mₑ": 0.34, "effective_density_of_conduction_states_at_300_K_per_cm3": 5.1e+18, "conduction_bottom_at": "Γ", "distance_to_the_next_conduction_band_of_its_spin_eV": 1.59, "distance_to_the_conduction_bottom_of_the_other_spin_eV": 0.17, "hole_mass_mₑ": 19, "hole_masses_by_direction_mₑ": {"in the ab plane": 17, "along c": 28}, "hole_density_of_states_mass_mₑ": 21, "effective_density_of_valence_states_at_300_K_per_cm3": 2.5e+21, "valence_top_at": "near k = (0.21, 0.21, 0)", "distance_to_the_next_valence_band_of_its_spin_eV": 0.0, "distance_to_the_valence_top_of_the_other_spin_eV": 2.93}, "structure": {"cell": {"a": 4.025, "c": 26.604}, "sites": [["Eu", "6c", 0, 0, 0.2513], ["B", "3a", 0, 0, 0], ["N", "6c", 0, 0, 0.0505], ["Br", "3b", 0, 0, 0.5]], "relaxed_in": "r²SCAN", "starting_structure": "a calculated one from the Materials Project"}, "ground_state": {"method": "r²SCAN", "program": "dft", "energy_above_hull_meV_per_atom": 0, "magnetic_order": "ferromagnetic", "kind_of_order_is_decided_in_this_method": false}, "notes_on_the_results": {"notes": ["The gap of these bands, 0.12 eV, is well under HSE06's, 1.68, so their edges may be other states than the real ones, or have other shapes.", "The remaining notes are on the crystal's structure and ground state.", "The magnetic order is undecided, since the lowest states are too close to rank with confidence.", "The gap depends on the order: in r²SCAN and on the same k-points, another state, with opposed spins and no net moment, has a gap that is 0.10 eV wider."]}, "run_times": {"this_property": ["r²SCAN single point with band energies, 3 runs (6 atoms, 392 k-points, spin-polarised): from 16 s (bands at 50 k-points) to 17 s (bands at 59 k-points) on 4 vCPUs, summing to 49 s.", "r²SCAN single point with band energies, 3 runs (6 atoms, 392 k-points, spin-polarised): from 11 s (bands at 211 k-points) to 16 s (bands at 320 k-points) on 16 vCPUs (AMD EPYC), summing to 39 s.", "BoltzTraP2, band interpolation and Boltzmann transport (6 atoms, 16 bands, 280 irreducible k-points): 11 s on 4 vCPUs (AMD EPYC).", "Together these used 14 vCPU-minutes."]}}